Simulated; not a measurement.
{"formula": "Mg2PtZn3", "space_group": "R-3m", "property": "optical response and colour of a metal", "method": {"name": "r²SCAN", "program": "dft", "known_error": "In our tests on 21 metals, its reflectance near 633 nm missed the measured one by 4 percentage points in the median, but by 19 to 28 in copper, TiN and AuAl₂, and in an earlier test by 38 in VN."}, "notes": ["The spectrum is that of independent particles, without local fields or spin–orbit coupling. The free electrons' damping isn't calculated, but taken as 0.1 eV. The transitions between bands are smeared by 0.1 eV, and their lifetimes, which would smooth peaks and dips, are left out.", "A reflectance is a flat surface's at normal incidence, and the colour is that of its mirror reflection in daylight. They and ε are means over polarisations. The film is free-standing and has that mean ε, and the sunlight is AM1.5G. The sphere is far smaller than the wavelength, and a value for a range is a mean over photon energy. The dip is the lowest clear local minimum from 390 to 750 nm, and its place is only rough.", "The lowest plasmon is taken as the first energy at which ε₁ rises through zero with an ε₂ under 2, or under 5 if that zero is sharp. The strongest peak of energy loss can lie far higher. Over 8 eV ε₁ often grazes zero, so the plasmon can be many eV wide, and another zero could have counted. Its energy hasn't been tested against measurement."], "structure": {"cell": {"a": 5.077, "c": 12.81}, "sites": [["Mg", "6c", 0, 0, 0.3712], ["Pt", "3a", 0, 0, 0], ["Zn", "9d", 0.5, 0, 0.5]], "relaxed_in": "r²SCAN", "starting_structure": "a calculated one from the Alexandria database"}, "values": {"unscreened_plasma_energy_of_free_electrons_eV": 6.06, "least_unscreened_plasma_energy_over_polarisations_eV": 5.39, "polarisation_of_plasmon_and_onset": "across c", "lowest_plasmon_eV": 11.89, "interband_onset_eV": null, "reflectance_percent": {"450 nm": 62, "550 nm": 63, "633 nm": 68, "650 nm": 68}, "permittivity_at_633_nm": {"ε1": -12, "ε2": 22}, "dip_in_reflectance": {"wavelength_nm": 480, "reflectance_percent": 58}, "interband_ε2": {"0.5 eV": 40, "0.75 eV": 31, "1 eV": 32, "1.25 eV": 30, "1.5 eV": 27, "2 eV": 20, "3 eV": 11, "5 eV": 5.6}, "plasmonic_quality_−ε1/ε2_at_633_nm": 0.56, "colour_CIELAB": {"L*": 84, "a*": 3, "b*": 2, "C*": 4}, "sunlight_absorbed_by_an_opaque_piece_percent": 33, "daylight_through_a_10_nm_film_percent": 23, "width_of_hyperbolic_range_eV": 0.0, "absorption_of_a_small_sphere_in_water_um2_per_um3": {"400 to 700 nm": 15, "700 to 1350 nm": 4.3}, "mean_interband_ε2_from_800_to_2500_nm": 31}, "ground_state": {"method": "r²SCAN", "program": "dft", "energy_above_hull_meV_per_atom": 0, "magnetic_order": "none"}, "notes_on_the_results": {"notes": ["The free electrons' plasma energy is 6.06 eV (6.4 across c and 5.4 along c). The plasmon is given for light polarised across c, where the crystal conducts best. With the transitions between bands, the lowest plasmon lies at 11.89 eV, where that polarisation's ε₁ rises through zero and ε₂, with the free electrons' part, is 1.1.", "For light polarised across c, the ε₂ of the transitions between bands is already over 1 at 0.3 eV, the lowest energy that is looked at, so no onset is given. A clear window, in which it stays under 1 just above the plasmon, is looked for only where the plasmon lies under 5 eV.", "At 633 nm, depending on the polarisation, it reflects 68% across c and 66% along c, a contrast of 3 points by the unrounded values.", "The absorption of a small sphere of it in water has no strong, clear peak between 0.5 and 5 eV, but rises to 96 μm² per μm³ by 5 eV. The sphere's plasmon needs ε₁ near −3.5 and a small ε₂.", "From 1.13 eV to 1.32 eV, ε₁ is negative for one polarisation and positive for another. But to count as hyperbolic it has to be larger in size than ε₂ in both, and no such range is 0.05 eV wide. Within that stretch it comes nearest at 1.20 eV, where ε is −21 + 33i across c and 0.95 + 34i along c.", "The remaining notes are on the crystal's structure and ground state.", "The crystal's relaxation began in space group C2/m with 6 atoms in the primitive cell, and ended within 0.03 Å of the higher symmetry of space group R-3m."]}, "run_times": {"this_property": ["r²SCAN single point with independent-particle optics (6 atoms, 675 k-points, 73 bands, k·p interpolation between the k-points): 83 s on 4 vCPUs (AMD EPYC)."]}}